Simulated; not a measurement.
{"formula": "Sc2Mn3Ir", "space_group": "C2/m", "property": "Bader charges", "method": {"name": "r²SCAN, with Bader's analysis of the density", "program": "our DFT code", "known_error": "In our tests on over 100 crystals, our DFT code's and VASP's mean charges of an element differed by 0.01 e in the median, and by about 0.3 e at most, in perchlorates, where our DFT code's match a calculation with all the electrons."}, "notes": ["A Bader charge is not an oxidation state: in a salt it's usually smaller, and in an alloy it also counts how the atoms share the space.", "Our own script averages the atoms' charges, and gives any maximum of the density on a bond between two like atoms of a non-metal or metalloid to those atoms.", "Electrons between the atoms, as in an electride, count as an atom's unless the density has a maximum there.", "The values leave out spin–orbit coupling.", "The remaining notes are on the crystal's structure and ground state.", "r²SCAN can give a metal moments that are too large, or that the real one lacks, and can choose the wrong order.", "r²SCAN's large moments on Mn made several metals' volumes over 5% too large in our tests."], "caution": "The crystal's structure or ground state is in some doubt; see the notes after the results.", "values": {"mean_charges_e": {"Sc": 1.5, "Mn": -0.24, "Ir": -2.27}, "mean_basin_volumes_Å3": {"Sc": 11.4, "Mn": 16.1, "Ir": 26.4}}, "structure": {"cell": {"a": 8.618, "b": 5.236, "c": 5.213, "beta": 123.91}, "sites": [["Sc", "4i", 0.3739, 0, 0.6214], ["Mn", "2a", 0, 0, 0], ["Mn", "4e", 0.25, 0.25, 0], ["Ir", "2c", 0, 0, 0.5]], "relaxed_in": "r²SCAN", "starting_structure": "a calculated one from the Alexandria database"}, "ground_state": {"method": "r²SCAN", "program": "our DFT code", "energy_above_hull_meV_per_atom": 0, "magnetic_order": "ferrimagnetic", "kind_of_order_is_decided_in_this_method": false}, "notes_on_the_results": {"notes": ["The remaining notes are on the crystal's structure and ground state.", "The magnetic order is undecided, since most of the net moment is that of Mn spins, alone or in chains or layers, on which the other spins' couplings largely cancel, and no order was obtained that differs only in that these alternate.", "A non-collinear magnetic order, of which none was calculated, is likely to be lower.", "The starting and relaxed structures are both distorted forms of one more symmetric crystal, but about different axes of it. The given structure, and any values by direction, are those of one domain of that distortion. A mixture of domains, or warmth, could average the distortion out."]}, "run_times": {"this_property": ["Our DFT code, r²SCAN single point with Bader charges (6 atoms, 10×10×10 k-mesh, spin-polarised): 36 s on 16 vCPUs (AMD EPYC)."]}}